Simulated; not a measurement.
{"formula": "Rb2SeBr6", "space_group": "Fm-3m", "property": "orbital make-up of the electronic states", "method": {"name": "r²SCAN+rVV10, with Löwdin's projections of the states", "program": "our DFT code", "known_error": "In our tests on 61 crystals, our DFT code and VASP agreed within 0.05 eV on a centre and 1 point on a share nine times in ten, but another choice of orbitals often changes a share by 10 to 60% of itself, and typically moves a centre by 0.1 eV, or by 0.3 for an early metal's d and 0.7 for a metal's p."}, "notes": ["Our DFT code projects the states on free atoms' orbitals, made orthogonal by Löwdin's method, and our own script averages over energy, so counts and shares are approximate.", "A shell's centre is the mean energy of the middle 80% of its filled states, over all its element's atoms, and its marks are the means around their 10% and 90% points. Its count includes its share of the bonds, so a formally empty shell has one too.", "Energies are from the valence-band top, and states are counted down to −17 eV. A shell may have gaps between its marks, so its centre is a mean and needn't be a level. Weight in a distant band can pull a mark far out, and the centre too.", "The shares of the highest filled and the lowest empty state are means over any states that are degenerate with them. Those within 0.3 eV can differ, since a flatter band nearby can outweigh that state.", "The rest of the states lies in shells that aren't named, such as most elements' outer s, or in no orbital, as between the atoms. Most metals' empty p shells aren't projected on, so their neighbours' counts and shares take in part of that weight.", "These states are calculated without spin–orbit coupling, which would split Br 4p, Rb 4p and Se 4p.", "The remaining notes are on the crystal's structure and ground state.", "The gap of a halide in r²SCAN+rVV10 is typically 25 to 35% too narrow, by our tests."], "values": {"filled_shells": {"Rb 4p": {"electrons_per_atom": 6.0, "centre_eV": -9.26, "lower_mark_eV": -9.3, "upper_mark_eV": -9.2}, "Se 4p": {"electrons_per_atom": 3.2, "centre_eV": null, "lower_mark_eV": null, "upper_mark_eV": -4.0}, "Br 4p": {"electrons_per_atom": 5.4, "centre_eV": -1.31, "lower_mark_eV": -3.6, "upper_mark_eV": -0.3}}, "shares_within_0.3_eV_of_the_valence_band_top_percent": {"Br 4p": 95, "the rest": 5}, "shares_within_0.3_eV_of_the_conduction_band_bottom_percent": {"Se 4p": 47, "Br 4p": 45, "the rest": 7}, "shares_of_the_highest_filled_state_percent": {"Br 4p": 100}, "shares_of_the_lowest_empty_state_percent": {"Se 4p": 50, "Br 4p": 43, "the rest": 8}}, "structure": {"cell": {"a": 10.466}, "sites": [["Rb", "8c", 0.25, 0.25, 0.25], ["Se", "4a", 0, 0, 0], ["Br", "24e", 0.2464, 0, 0]], "relaxed_in": "r²SCAN+rVV10", "starting_structure": "a calculated one from the Alexandria database"}, "ground_state": {"method": "r²SCAN+rVV10", "program": "our DFT code", "energy_above_hull_meV_per_atom": 0, "magnetic_order": "none"}, "notes_on_the_results": {"notes": ["Part of Se 4p lies far down, among the s bands, which pull its lower mark down to −11.0 eV, and can pull its centre too, which comes out at −4.97 eV, so neither is given as a value.", "The highest energy at which Rb 4p holds most of the states is −9.21 eV, and the next band begins 4.15 eV above that."]}, "run_times": {"this_property": ["Our DFT code, r²SCAN+rVV10 single point with density of states (9 atoms, 4×4×4 k-mesh, 9×9×9 k-mesh for the density of states): 7 s on 16 vCPUs (AMD EPYC)."]}}